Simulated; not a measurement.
{"formula": "MoNi2B4", "space_group": "Immm", "property": "relaxed structure and formation energy", "method": {"name": "r²SCAN", "program": "dft", "known_error": "On alloys and other crystals with few anions or none in our tests, it missed measured formation enthalpies by 0.05 eV per atom and volumes by 1.5% on average. Its competing phases and elements may have used any of our builds. Put on one zero, their energies agreed within 0.13 meV per atom in nine of ten, but about one magnetic run in fifty ended in another state."}, "notes": ["A learned potential took the relaxation's first steps, and DFT finished it. No distortion of lower symmetry was looked for, except any that an order of spins or orbitals brings, so the crystal may be unstable against one.", "The hull is built from a list of measured and predicted phases of these elements, in the same method. Most of those were relaxed by a learned potential and then loosely by DFT, which in a few left the potential's cell as it was.", "In our tests the cohesive energies of 22 transition metals missed by 0.4 eV per atom on average, and a compound carries its elements' errors in proportion.", "The states at the Fermi level are averaged over about 0.1 eV.", "A label such as B1 counts that element's sites, in the structure's order.", "The formation energy is relative to bcc Mo, ferromagnetic fcc Ni and α-rhombohedral B.", "Our list of phases has no other structure of this formula, so none was compared."], "values": {"formation_energy_eV_per_atom": -0.285, "energy_above_hull_meV_per_atom": 49, "cohesive_energy_eV_per_atom": 5.96, "band_gap_eV": 0.0, "states_at_fermi_level_per_eV_per_atom": 0.41, "unenhanced_sommerfeld_coefficient_mJ_per_K2_per_mol_of_atoms": 0.97, "density_g_per_cm3": 7.31, "volume_Å3_per_atom": 8.33, "magnetic_order": "none", "dimensions_of_bonding": 3, "is_polar": false, "nearest_neighbours_Å": {"B–B": 1.77, "Ni–B": 2.07, "Mo–B": 2.35}, "neighbours": {"Mo": "12 B (8 at 2.35 and 4 at 2.41 Å), 4 Ni at 2.79 Å and 4 Mo (2 at 3.02 and 2 at 3.08 Å)", "Ni": "7 B (1 at 2.07, 2 at 2.10 and 4 at 2.21 Å), 4 Ni at 2.67 Å and 2 Mo at 2.79 Å", "B1": "3 B (2 at 1.77 and 1 at 1.86 Å), 2 Ni at 2.10 Å and 4 Mo at 2.35 Å", "B2": "2 B at 1.77 Å (117° apart), 5 Ni (1 at 2.07 and 4 at 2.21 Å) and 2 Mo at 2.41 Å"}, "lowest_mixture_of_other_formulas": [{"formula": "Ni4B3", "space_group": "Pnma", "share_of_atoms": 0.5, "formation_energy_eV_per_atom": -0.283, "structure_is_from": "the Materials Project"}, {"formula": "MoB2", "space_group": "R-3m", "share_of_atoms": 0.429, "formation_energy_eV_per_atom": -0.449, "structure_is_from": "the Materials Project"}, {"formula": "B", "share_of_atoms": 0.071}], "energy_above_that_mixture_meV_per_atom": 49}, "structure": {"cell": {"a": 3.017, "b": 3.079, "c": 12.545}, "sites": [["Mo", "2a", 0, 0, 0], ["Ni", "4j", 0.5, 0, 0.1874], ["B", "4i", 0, 0, 0.4259], ["B", "4j", 0.5, 0, 0.3526]], "relaxed_in": "r²SCAN", "before_relaxation": {"source": "a calculated one from the Alexandria database", "space_group": "Immm", "cell": {"a": 3.034, "b": 3.097, "c": 12.646}, "sites": [["Mo", "2a", 0, 0, 0], ["Ni", "4j", 0.5, 0, 0.1882], ["B", "4i", 0, 0, 0.4257], ["B", "4j", 0.5, 0, 0.3536]]}}, "notes_on_the_results": {"notes": ["The relaxed crystal is itself among the listed phases, one built by analogy.", "No lower state came from starting with parallel or opposed spins."]}, "run_times": {"relaxation_and_ground_state": ["The learned potential PET-OMat, first guess at the structure, which DFT may not use (7 atoms): 18 s on 4 vCPUs (Intel Xeon).", "r²SCAN single point, 9 runs: from 5 s (7 atoms, 576 k-points, light settings) to 17 s (14 atoms, 256 k-points, spin-polarised, light settings) on 4 vCPUs (AMD EPYC), summing to 83 s.", "r²SCAN single point, 3 runs (14 atoms, spin-polarised, light settings): from 8 s (288 k-points) to 10 s (256 k-points) on 16 vCPUs (AMD EPYC), summing to 27 s.", "r²SCAN relaxation (7 atoms, 675 k-points, 7 steps): 18 s on 4 vCPUs (AMD EPYC).", "r²SCAN relaxation (7 atoms, 1,600 k-points, 6 steps): 8 s on 16 vCPUs (AMD EPYC).", "r²SCAN single point with band energies (7 atoms, 800 k-points, bands at 623 k-points): 7 s on 16 vCPUs (AMD EPYC).", "Together these used 19 vCPU-minutes."]}}